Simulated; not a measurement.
{"formula": "ZnGa2S4", "space_group": "I-4", "property": "the band gap in the modified Becke–Johnson potential, a semilocal stand-in for a hybrid", "method": {"name": "the mBJ potential, starting from the crystal as relaxed in r²SCAN", "program": "VASP 6.6.1", "run_in": "mBJ", "in_general": "Tran and Blaha's potential (2009) is made for gaps. It is self-consistent on the ground state's structure and magnetic order, without spin–orbit coupling. In our tests against measured gaps, it erred by 0.2 eV without bias for 29 common s–p semiconductors, where r²SCAN was 0.55 too low. mBJ averaged 0.7 too low for wide-gap insulators, 0.4 for empty d shells and 1.3 for copper(I). Open d shells can be far off. VASP gives the potential and its levels, and our own scripts find the band edges.", "caveats": ["The authors of mBJ fitted its two parameters to the measured band gaps of 23 solids, and this crystal may have been among them."]}, "values": {"band_gap_in_mBJ_in_eV": 3.69, "excess_of_the_least_direct_gap_over_the_band_gap_in_mBJ_in_eV": 0}, "structure": {"cell": {"a": 5.311, "c": 10.399}, "sites": [["Zn", "2a", 0, 0, 0], ["Ga", "2b", 0, 0, 0.5], ["Ga", "2c", 0, 0.5, 0.25], ["S", "8g", 0.241, 0.2503, 0.6301]], "relaxed_in": "r²SCAN", "starting_structure": "a calculated one from the Materials Project"}, "notes_on_the_results": {"notes": ["Band gap in mBJ, by VASP, on the structure that r²SCAN gave: 3.69 eV, direct, at Γ.", "The potential's strength c, which follows from the cell's mean of |∇ρ|/ρ, is 1.27. Becke and Johnson's own potential has c = 1.", "Band gap in r²SCAN itself, by our DFT code in the ground state: 2.93 eV, direct, at Γ."]}, "run_times": {"this_calculation": ["VASP, mBJ ground state and band-edge search (7 atoms, 75 k-points): 89 s on 16 vCPUs (AMD EPYC)."]}}